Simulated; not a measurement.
{"formula": "Sc3Hf2NbN6", "space_group": "C2/m", "property": "orbital make-up of the electronic states", "method": {"name": "r²SCAN, with Löwdin's projections of the states", "program": "our DFT code", "known_error": "In our tests on 61 crystals, our DFT code and VASP agreed within 0.05 eV on a centre and 1 point on a share nine times in ten, but another choice of orbitals often changes a share by 10 to 60% of itself, and typically moves a centre by 0.1 eV, or by 0.3 for an early metal's d and 0.7 for a metal's p."}, "notes": ["Our DFT code projects the states on free atoms' orbitals, made orthogonal by Löwdin's method, and our own script averages over energy, so counts and shares are approximate.", "A shell's centre is the mean energy of the middle 80% of its filled states, over all its element's atoms, and its marks are the means around their 10% and 90% points. Its count includes its share of the bonds, so a formally empty shell has one too.", "What a shell has below the lowest energy that is counted, as in the 2s bands of N, O and F, is left out, so its count can be short.", "Energies are from the Fermi level, and states are counted down to −12 eV. A shell may have gaps between its marks, so its centre is a mean and needn't be a level. Weight in a distant band can pull a mark far out, and the centre too.", "Densities of states are of both spins, and are converged to about 5%, except beside narrow peaks and in dips. Those at the Fermi level are averaged over about 0.1 eV, so beside a steep edge they take in its tail.", "The rest of the states lies in shells that aren't named, such as most elements' outer s, or in no orbital, as between the atoms. Most metals' empty p shells aren't projected on, so their neighbours' counts and shares take in part of that weight.", "The d shell of Sc is wide enough to take in part of the neighbours' states, so its weight in the filled states and at the Fermi level can be too high.", "These states are calculated without spin–orbit coupling, which would split Hf 5d."], "structure": {"cell": {"a": 5.484, "b": 9.498, "c": 5.514, "beta": 109.43}, "sites": [["Sc", "2a", 0, 0, 0], ["Sc", "4g", 0, 0.3341, 0], ["Hf", "4h", 0, 0.167, 0.5], ["Nb", "2d", 0, 0.5, 0.5], ["N", "4i", 0.2452, 0, 0.7489], ["N", "8j", 0.2493, 0.1686, 0.2535]], "relaxed_in": "r²SCAN", "starting_structure": "a calculated one from the Alexandria database"}, "values": {"filled_shells": {"Sc 3d": {"electrons_per_atom": 1.5, "centre_eV": -4.14, "lower_mark_eV": -6.4, "upper_mark_eV": -0.7}, "Hf 5d": {"electrons_per_atom": 2.2, "centre_eV": -4.83, "lower_mark_eV": -6.8, "upper_mark_eV": -1.0}, "Nb 4d": {"electrons_per_atom": 3.5, "centre_eV": -3.7, "lower_mark_eV": -6.5, "upper_mark_eV": -0.2}, "N 2p": {"electrons_per_atom": 4.2, "centre_eV": -4.95, "lower_mark_eV": -6.6, "upper_mark_eV": -3.4}}, "states_at_the_fermi_level_per_eV_per_atom": 0.32, "mean_states_per_eV_per_atom_in_ranges_from_the_fermi_level": {"−1.5 to 0 eV": 0.19, "−0.3 to 0 eV": 0.3, "0 to 0.3 eV": 0.32, "0 to 1.5 eV": 0.29}, "shares_at_the_fermi_level_percent": {"Nb 4d": 43, "Sc 3d": 20, "N 2p": 19, "Hf 5d": 15, "the rest": 3}, "states_at_the_fermi_level_per_eV_per_atom_of_its_element": {"Sc 3d": 0.25, "Hf 5d": 0.29, "Nb 4d": 1.65, "N 2p": 0.12}}, "ground_state": {"method": "r²SCAN", "program": "our DFT code", "energy_above_hull_meV_per_atom": 48, "magnetic_order": "none"}, "notes_on_the_results": {"notes": ["Within 1.5 eV of the Fermi level the density of states, per eV and atom and averaged over about 0.1 eV, is highest (0.49) at the upper end of that range. Within 1.5 eV of the Fermi level it is lowest (0.086) at the lower end of that range."]}, "run_times": {"this_property": ["Our DFT code, r²SCAN single point with density of states (12 atoms, 448 k-points, 2,925-point k-mesh for the density of states): 43 s on 16 vCPUs (AMD EPYC)."]}}